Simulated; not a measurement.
{"formula": "MgSnAsP", "space_group": "I2_12_12_1", "property": "doping limits", "method": {"name": "r²SCAN+rVV10 supercells of the charged native defects, at one k-point, corrected for their size, and set against HSE06's band edges", "program": "VASP 6.6.1, with our DFT code for the band edges and the permittivity, and pydefect 0.10.1 for the correction", "known_error": "Where two crystals' limits differed by 0.75 eV or more, the one with the lower value had reached the higher measured carrier density in 26 of 26 p-type pairs, mostly against three oxides, and 36 of 47 n-type ones, and in wide gaps the limits can be too hopeful by 0.7 eV or more."}, "notes": ["The limits are from vacancies of Mg, Sn, As and P; interstitial Mg, Sn, As and P; the antisites P on Mg, P on Sn, As on Mg, As on Sn, Mg on P, Mg on As, Sn on Mg, Mg on Sn, Sn on P and Sn on As. Net charges are in brackets, with any spin. With its electrons paired, each is taken at its usual charges, or, if it has none, at growing charges of both signs, up to one that is too great for it, and beyond 4 only as far as its ions' full charges lead. Unpaired electrons are tried where one of those states has a level for them. A listed state needn't be the defect's stable one anywhere in the gap, and at a high charge may include carriers that the host traps beside it. The supercell has 48 atoms, and its images lie 11.1 Å apart. There, at one mean-value k-point, away from Γ, VASP relaxed 118 defect structures with PBEsol, and then, with r²SCAN+rVV10, each defect's best at each charge that it held. A relaxation stops, often at its first step in the second functional, once it is predicted to gain under 4 meV more in the first or 8 meV in the second, and that gain is counted. One that runs out of steps may have up to 50 meV left. The size correction (after Kumagai and Oba) uses a static permittivity of 10.9 to 11.8 by axis.", "A limit is the Fermi level at which the first of these native defects costs nothing, and says nothing of whether a dopant dissolves or is shallow.", "The remaining notes are on the crystal's structure and ground state.", "The gap in r²SCAN+rVV10 is typically 20 to 30% too narrow, by our tests."], "caution": "Some of these results are doubtful; see the notes after them.", "structure": {"cell": {"a": 5.934, "b": 6.011, "c": 11.674}, "sites": [["Mg", "4c", 0, 0.25, 0.1169], ["Sn", "4c", 0, 0.25, 0.6235], ["As", "4a", 0.7562, 0, 0.25], ["P", "4b", 0.25, 0.9916, 0]], "relaxed_in": "r²SCAN+rVV10", "starting_structure": "a calculated one from the Open Quantum Materials Database"}, "values": {"host_band_gap_eV": 1.71, "p_type_limit_above_valence_band_eV": 0.54, "n_type_limit_below_conduction_band_eV": 0.04, "growth_for_these_limits": "the only one that competing phases leave"}, "ground_state": {"method": "r²SCAN+rVV10", "program": "our DFT code", "energy_above_hull_meV_per_atom": 3, "magnetic_order": "none"}, "notes_on_the_results": {"notes": ["Aligned by the mean electrostatic potential, HSE06's valence-band top lies 0.22 eV below r²SCAN+rVV10's, and its conduction-band bottom 0.11 eV above r²SCAN+rVV10's, whose gap is 1.38 eV with the supercell's settings. These values leave out spin–orbit coupling, which narrows the ground state's gap by 0.04 eV. The chemical potentials are bounded by the crystal's competing phases, calculated in our DFT code with r²SCAN+rVV10 at 0 K. Any lower form of its own formula is ignored. These energies put the crystal 3 meV per atom above its competing phases of other formulas, which is within the functional's error, so it is taken as level with them, which narrows the chemical potentials' range or fixes them.", "p-type limit: 0.54 eV, counted from the valence-band top into the gap. With the Fermi level there, Sn on Mg (2+) costs nothing. This is with chemical potentials, counted from the elements at 0 K, of −1.23 eV for Mg, −0.02 eV for Sn, −0.18 eV for As and −0.19 eV for P, in equilibrium with solid Sn₄As₃ from the Materials Project, solid Mg₃P₂ from the Materials Project, solid MgP₄ from the Materials Project and solid MgSnAs₂ from the Materials Project.", "In that growth, with the Fermi level at the valence-band top, the formation energies, in the order in which the donors would pin it, are −1.09 eV for Sn on Mg (2+), −0.26 eV for interstitial Mg (2+), 0.14 eV for Sn on Mg (+, spin 1/2), 0.63 eV for As on Mg (3+), 0.68 eV for P on Mg (3+), 0.64 eV for As on Mg (2+, spin 1/2), 1.85 eV for interstitial Sn (4+), 1.43 eV for Mg on P (3+), 0.48 eV for P on Sn (+), 0.99 eV for P on Mg (2+, spin 1/2), 1.56 eV for interstitial As (3+), 1.59 eV for Mg on As (3+), 1.07 eV for interstitial Sn (2+), 1.73 eV for interstitial P (3+), 1.74 eV for the As vacancy (3+), 0.59 eV for As on Sn (+), 3.53 eV for Mg on P (5+), 1.56 eV for Mg on P (2+, spin 1/2), 1.67 eV for interstitial P (2+, spin 1/2), 1.69 eV for Mg on As (2+, spin 1/2), 1.69 eV for interstitial As (2+, spin 1/2), 1.00 eV for As on Mg (+), 1.23 eV for the P vacancy (+), 1.28 eV for the As vacancy (+), 1.50 eV for P on Mg (+), 1.69 eV for interstitial P (+), 1.72 eV for interstitial As (+), 1.95 eV for Mg on P (+), 2.04 eV for Mg on As (+) and 2.10 eV for interstitial Sn (+, spin 1/2). Where a defect costs more at a greater charge, by these energies it never takes that charge with the Fermi level in the gap. Sn on Mg (2+) has 2 P at 2.57 Å and 2 As at 2.63 Å, where Mg had 2 P at 2.54 Å and 2 As at 2.60 Å.", "n-type limit: 0.04 eV, counted from the conduction-band bottom into the gap. With the Fermi level there, Mg on Sn (2−) costs nothing. By HSE06's edges that is too near the edge to tell whether n-type doping is hindered. This is in the same growth.", "In that growth, with the Fermi level at the conduction-band bottom, the formation energies, in the order in which the acceptors would pin it, are −0.08 eV for Mg on Sn (2−), 0.68 eV for the Mg vacancy (2−), 2.92 eV for the Sn vacancy (4−), 2.24 eV for the As vacancy (3−), 2.29 eV for the P vacancy (3−), 2.63 eV for the Sn vacancy (3−, spin 1/2), 0.91 eV for Sn on P (−), 0.98 eV for Sn on As (−), 1.01 eV for the As vacancy (−), 1.05 eV for the P vacancy (−), 1.12 eV for Mg on Sn (−, spin 1/2), 3.90 eV for interstitial P (3−), 4.24 eV for interstitial As (3−), 1.67 eV for interstitial P (−), 3.43 eV for interstitial P (2−, spin 1/2), 1.79 eV for the Mg vacancy (−, spin 1/2), 3.69 eV for interstitial As (2−, spin 1/2), 1.85 eV for interstitial As (−), 3.04 eV for Mg on P (−) and 3.14 eV for Mg on As (−). Where a defect costs more at a greater charge, by these energies it never takes that charge with the Fermi level in the gap. For Mg on As (3−) there is only a rough estimate from PBEsol, by which it would pin the Fermi level later. Mg on Sn (2−) has 2 P at 2.51 Å and 2 As at 2.58 Å, where Sn had 2 P at 2.53 Å and 2 As at 2.60 Å.", "The P vacancy (3+), the P vacancy (2+), the As vacancy (2+), interstitial Sn (3+), Mg on P (4+), Mg on As (5+) and Mg on As (4+) are left out, since each doesn't hold that charge here, and takes electrons from the valence band or from distant atoms. The P vacancy (2−), the As vacancy (2−), the As vacancy (4−), Mg on P (3−) and Mg on P (2−) are left out, since each doesn't hold that charge here, and gives electrons to the conduction band or to distant atoms. Whether a defect holds a charge was tested only in PBEsol or r²SCAN, so a state that is left out might be held with the Fermi level between r²SCAN's band edge and HSE06's. The n-type limit lies beyond r²SCAN's own band edge, so such a state could pin the Fermi level sooner. A hole or an electron in a wide orbital that is made of a band's own states is taken to move with that band's edge from r²SCAN to HSE06. The formation energies above include that change, which is 0.22 eV for the P vacancy (3−), 0.22 eV for the As vacancy (3−), 0.22 eV for the Mg vacancy (−, spin 1/2) and 0.22 eV for Mg on Sn (−, spin 1/2)."]}, "run_times": {"this_property": ["Our DFT code, r²SCAN single point, 2 runs (8 atoms): 4 s (48 k-points) and 14 s (200 k-points) on 4 vCPUs.", "Our DFT code, r²SCAN single point with band energies, 3 runs (8 atoms): from 5 s (5×5×5 k-mesh, bands at 4 k-points) to 22 s (48 k-points, bands at 76 k-points) on 4 vCPUs, summing to 41 s.", "Our DFT code, HSE06 single point with band energies (8 atoms, 75 k-points, bands at 3 k-points): 69 s on 16 vCPUs (AMD EPYC).", "Our DFT code, r²SCAN DFPT Γ-point phonons, permittivity and Born charges with their ground state (8 atoms, 135 k-points, 540-point k-mesh for the density and further k-points of its own for the field's response): 82 s on 16 vCPUs (AMD EPYC).", "pydefect, finite-size charge corrections, 168 runs: 2 to 3 s each on 4 vCPUs, summing to 6.3 min.", "Its runs, timed or not, include those on the perfect crystal, and any on an element, but not those behind its hull of competing phases."]}}